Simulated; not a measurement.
{"formula": "AlAm3S6", "space_group": "Cmc2_1", "property": "Bader charges", "method": {"name": "r²SCAN, with Bader's analysis of the density", "program": "our DFT code", "known_error": "In our tests on over 100 crystals, our DFT code's and VASP's mean charges of an element differed by 0.01 e in the median, and by about 0.3 e at most, in perchlorates, where our DFT code's match a calculation with all the electrons."}, "notes": ["Sites are numbered by element in the order of the structure's list, and are given only where an element's atoms differ by 0.05 e or more.", "A Bader charge is not an oxidation state: in a salt it's usually smaller, and in an alloy it also counts how the atoms share the space.", "Our own script averages the atoms' charges, and gives any maximum of the density on a bond between two like atoms of a non-metal or metalloid to those atoms.", "Electrons between the atoms, as in an electride, count as an atom's unless the density has a maximum there.", "The values leave out spin–orbit coupling.", "The remaining notes are on the crystal's structure and ground state.", "Nearly all the compounds of Am from which the hull is built are copies of like elements' compounds, so a missing competing phase is likelier than usual.", "A partly filled 5f shell has several states in r²SCAN, and a calculation can end in one that is up to 0.1 eV per atom above the lowest, with another gap and another ranking of the magnetic orders. In our tests against measurement, r²SCAN bound trivalent americium too weakly, by about 0.8 eV for each Am atom, and tetravalent by 0.4. So it can make americium divalent where it really isn't.", "The ground state's moments on americium are the spins alone, without the orbital moments that spin–orbit coupling brings. In trivalent americium, the usual kind, the orbital moment cancels the spin, so americium may really have no moment.", "r²SCAN puts the filled 5f levels of americium too high and the empty ones too low, which can close a gap, and then makes its magnetic order unreliable.", "r²SCAN can give a metal moments that are too large, or that the real one lacks, and can choose the wrong order."], "values": {"mean_charges_e": {"Al": 2.35, "Am": 1.8, "S": -1.29}, "charges_of_unlike_sites_e": {"S1": -1.39, "S2": -1.38, "S3": -1.36, "S4": -1.13}, "mean_basin_volumes_Å3": {"Al": 5.3, "Am": 20.4, "S": 29.2}}, "structure": {"cell": {"a": 10.841, "b": 13.63, "c": 6.537}, "sites": [["Al", "4a", 0, 0.1962, 0], ["Am", "4a", 0, 0.393, 0.3889], ["Am", "8b", 0.1847, 0.1019, 0.4475], ["S", "4a", 0, 0.0419, 0.1297], ["S", "4a", 0, 0.2146, 0.658], ["S", "8b", 0.1611, 0.264, 0.1642], ["S", "8b", 0.16, 0.4788, 0.6691]], "relaxed_in": "r²SCAN", "starting_structure": "a guess, made by putting other elements into another crystal's structure, with its cell estimated from like compounds, by learned potentials and a fit to DFT's volumes"}, "ground_state": {"method": "r²SCAN", "program": "our DFT code", "energy_above_hull_meV_per_atom": 0, "magnetic_order": "ferromagnetic"}, "notes_on_the_results": {"notes": ["The remaining notes are on the crystal's structure and ground state.", "Spin–orbit coupling takes the ground state's density of states at the Fermi level from 0.40 to 0.51 per eV per atom."]}, "run_times": {"this_property": ["Our DFT code, r²SCAN single point with Bader charges (20 atoms, 192 k-points, spin-polarised): 72 s on 16 vCPUs (AMD EPYC)."]}}